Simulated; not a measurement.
{"formula": "NiPdTe2", "space_group": "P-1", "property": "Bader charges", "method": {"name": "r²SCAN, with Bader's analysis of the density", "program": "our DFT code", "known_error": "In our tests on over 100 crystals, our DFT code's and VASP's mean charges of an element differed by 0.01 e in the median, and by about 0.3 e at most, in perchlorates, where our DFT code's match a calculation with all the electrons."}, "notes": ["A Bader charge is not an oxidation state: in a salt it's usually smaller, and in an alloy it also counts how the atoms share the space.", "Our own script averages the atoms' charges, and gives any maximum of the density on a bond between two like atoms of a non-metal or metalloid to those atoms.", "Electrons between the atoms, as in an electride, count as an atom's unless the density has a maximum there.", "The values leave out spin–orbit coupling."], "structure": {"cell": {"a": 4.145, "b": 6.368, "c": 6.88, "alpha": 87.07, "beta": 93.07, "gamma": 78.75}, "sites": [["Ni", "2i", 0.193, 0.5878, 0.9367], ["Pd", "1a", 0, 0, 0], ["Pd", "1h", 0.5, 0.5, 0.5], ["Te", "2i", 0.0502, 0.3057, 0.7104], ["Te", "2i", 0.3986, 0.2301, 0.2013]], "relaxed_in": "r²SCAN", "starting_structure": "a calculated one from the Alexandria database"}, "values": {"mean_charges_e": {"Ni": 0.06, "Pd": -0.14, "Te": 0.04}, "mean_basin_volumes_Å3": {"Ni": 12.2, "Pd": 19.1, "Te": 28.7}}, "ground_state": {"method": "r²SCAN", "program": "our DFT code", "energy_above_hull_meV_per_atom": 105, "magnetic_order": "none"}, "run_times": {"this_property": ["Our DFT code, r²SCAN single point with Bader charges (8 atoms, 546 k-points): 17 s on 16 vCPUs (AMD EPYC)."]}}